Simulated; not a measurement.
{"formula": "RuRh2Pt", "space_group": "I-4m2", "property": "orbital make-up of the electronic states", "method": {"name": "r²SCAN, with Löwdin's projections of the states", "program": "our DFT code", "known_error": "In our tests on 61 crystals, our DFT code and VASP agreed within 0.05 eV on a centre and 1 point on a share nine times in ten, but another choice of orbitals often changes a share by 10 to 60% of itself, and typically moves a centre by 0.1 eV, or by 0.3 for an early metal's d and 0.7 for a metal's p."}, "notes": ["Our DFT code projects the states on free atoms' orbitals, made orthogonal by Löwdin's method, and our own script averages over energy, so counts and shares are approximate.", "A shell's centre is the mean energy of the middle 80% of its filled states, over all its element's atoms, and its marks are the means around their 10% and 90% points. Its count includes its share of the bonds, so a formally empty shell has one too.", "Energies are from the Fermi level, and states are counted down to −12 eV. A shell may have gaps between its marks, so its centre is a mean and needn't be a level. Weight in a distant band can pull a mark far out, and the centre too.", "Densities of states are of both spins, and are converged to about 5%, except beside narrow peaks and in dips. Those at the Fermi level are averaged over about 0.1 eV, so beside a steep edge they take in its tail.", "The rest of the states lies in shells that aren't named, such as most elements' outer s, or in no orbital, as between the atoms. Most metals' empty p shells aren't projected on, so their neighbours' counts and shares take in part of that weight.", "These states are calculated without spin–orbit coupling, which would split Pt 5d."], "values": {"filled_shells": {"Ru 4d": {"electrons_per_atom": 7.2, "centre_eV": -2.91, "lower_mark_eV": -5.9, "upper_mark_eV": -0.5}, "Rh 4d": {"electrons_per_atom": 8.2, "centre_eV": -3.09, "lower_mark_eV": -5.9, "upper_mark_eV": -0.7}, "Pt 5d": {"electrons_per_atom": 8.8, "centre_eV": -4.25, "lower_mark_eV": -6.1, "upper_mark_eV": -1.3}}, "states_at_the_fermi_level_per_eV_per_atom": 1.15, "mean_states_per_eV_per_atom_in_ranges_from_the_fermi_level": {"−1.5 to 0 eV": 1.15, "−0.3 to 0 eV": 1.22, "0 to 0.3 eV": 1.15, "0 to 1.5 eV": 1.07}, "shares_at_the_fermi_level_percent": {"Rh 4d": 53, "Ru 4d": 25, "Pt 5d": 17, "the rest": 5}, "states_at_the_fermi_level_per_eV_per_atom_of_its_element": {"Ru 4d": 1.17, "Rh 4d": 1.22, "Pt 5d": 0.76}}, "structure": {"cell": {"a": 3.817, "c": 7.7}, "sites": [["Ru", "2a", 0, 0, 0], ["Rh", "2b", 0, 0, 0.5], ["Rh", "2c", 0, 0.5, 0.25], ["Pt", "2d", 0, 0.5, 0.75]], "relaxed_in": "r²SCAN", "starting_structure": "a calculated one from the Alexandria database"}, "ground_state": {"method": "r²SCAN", "program": "our DFT code", "energy_above_hull_meV_per_atom": 48, "magnetic_order": "none"}, "notes_on_the_results": {"notes": ["Within 1.5 eV of the Fermi level the density of states, per eV and atom and averaged over about 0.1 eV, is highest (1.64) at +0.65 eV. Within 1.5 eV of the Fermi level it is lowest (0.31) at the upper end of that range.", "The remaining notes are on the crystal's structure and ground state.", "The crystal lies 48 meV per atom above another structure of this formula, one from our own calculations in space group P4/mmm."]}, "run_times": {"this_property": ["Our DFT code, r²SCAN single point with density of states (4 atoms, 10×10×10 k-mesh, 19×19×19 k-mesh for the density of states): 41 s on 4 vCPUs (AMD EPYC)."]}}